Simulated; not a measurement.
{"formula": "YbAs", "space_group": "Fm-3m", "property": "relaxed structure and ground state", "method": {"name": "vdW-DF2", "program": "VASP 6.6.1", "in_general": "The crystal is relaxed with density functional theory in VASP, a plane-wave PAW code, using vdW-DF2, a nonlocal van der Waals functional, with spin. DFT starts from a learned potential's guess (PET-MAD or PET-OMat) where that lies near the starting structure, and from the starting structure too where the guess goes far. A few collinear magnetic orders are tried wherever a moment survives, and the relaxation keeps the starting symmetry unless such an order lowers it. All this is at 0 K, for perfectly ordered crystals, without zero-point energy, spin–orbit coupling or a Hubbard U. VASP gives the energies, forces and stresses, and our own optimiser moves the atoms and the cell, with the stress corrected for the finite cutoff."}, "notes": ["Yb's 4f electrons are in the valence. Functionals often place such levels poorly, and we haven't tested vdW-DF2 on them."], "structure": {"cell": {"a": 5.986}, "sites": [["Yb", "4a", 0, 0, 0], ["As", "4b", 0.5, 0.5, 0.5]], "relaxed_in": "vdW-DF2", "starting_structure": "a measured one from the Crystallography Open Database", "before_relaxation": {"space_group": "Fm-3m", "cell": {"a": 5.698}, "sites": [["Yb", "4a", 0, 0, 0], ["As", "4b", 0.5, 0.5, 0.5]]}}, "values": {"volume_Å3_per_atom": 26.81, "density_g_per_cm3": 7.68, "formation_energy_eV_per_atom": -1.119, "band_gap_eV": 0.0, "magnetic_order": "none"}, "measured": ["Measured at an unlisted temperature: a = 5.698 Å (Wyckoff, Crystal Structures, volume 1, 1963; COD 9008770). The relaxed volume is 15.9% larger."], "notes_on_the_results": {"notes": ["Relaxed YbAs: space group Fm-3m, 2 atoms in the primitive cell, 26.81 Å³ per atom, 7.68 g/cm³", "Neighbours: Yb has 6 As at 2.99 Å [YbAs₆ octahedron]. As has 6 Yb at 2.99 Å.", "DFT ends in this structure both from the starting structure and from a learned potential's guess.", "Formation energy: −1.119 eV per atom, from fcc Yb (space group Fm-3m) and grey As (space group R-3m).", "Magnetism: no moments. No lower state came from starting with parallel spins.", "Band gap (vdW-DF2): none, so it is a metal. The density of states at the Fermi level, averaged over about 0.1 eV, is 1.72 per eV per atom."]}, "run_times": {"this_calculation": ["VASP, vdW-DF2 single point, 4 runs (2 atoms, light settings): from 21 s (9×9×9 k-mesh) to 54 s (9×9×9 k-mesh, spin-polarised) on 16 vCPUs (AMD EPYC), summing to 2.3 min.", "The learned potential PET-OMat, finite-difference Hessian to precondition DFT's relaxation, 3 runs (2 atoms): 9 to 14 s each on 4 vCPUs (Intel Xeon), summing to 36 s.", "VASP, vdW-DF2 relaxation, 3 runs (2 atoms): from 91 s (7×7×7 k-mesh, 5 steps) to 2.2 min (9×9×9 k-mesh, 4 steps) on 16 vCPUs, summing to 5.7 min.", "VASP, vdW-DF2 single point with band energies (2 atoms, 9×9×9 k-mesh, bands at 83 k-points): 31 s on 16 vCPUs (AMD EPYC).", "Together these used 2.3 vCPU-hours."]}}